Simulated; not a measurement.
{"formula": "FeV(PO4)2", "space_group": "P1", "property": "band gap", "method": {"name": "HSE06, without phonons or spin–orbit coupling", "program": "dft", "known_error": "In our tests on 44 magnetic insulators of 3d metals, HSE06 missed the measured gap, mostly an edge of absorption, by 0.7 eV on average, and was usually too wide."}, "notes": ["The least direct gap is taken within one spin.", "HSE06 can hold up moments and open a false gap in a compound that is really a metal, as many with one d electron or a mixed valence are.", "Coordinates of k are in the reciprocal axes of the conventional cell.", "The remaining notes are on the crystal's structure and ground state.", "r²SCAN+U can choose the wrong magnetic order, or give one to a crystal that really has none.", "With a U, an order of the d orbitals can distort a crystal far more than it really does."], "caution": "The crystal's structure or ground state is in some doubt; see the notes after the results.", "values": {"band_gap_eV": 2.11, "gap_type": "between opposite spins", "valence_top_at": "zone-boundary point k = (0.5, 0, 0.5)", "conduction_bottom_at": "zone-boundary point k = (0, 0.5, 0)", "least_direct_gap_eV": 2.14, "least_direct_gap_at": "zone-boundary point k = (0.5, 0, 0.5)", "sizes_of_the_largest_moments_within_atomic_spheres_μB": {"Fe": 4.01, "V": 1.59}}, "structure": {"cell": {"a": 8.284, "b": 8.341, "c": 8.39, "alpha": 61.6, "beta": 61.85, "gamma": 62.15}, "sites": [["Fe", "1a", 0, 0, 0], ["Fe", "1a", 0.2112, 0.2074, 0.2045], ["Fe", "1a", 0.5014, 0.4997, 0.5003], ["V", "1a", 0.3551, 0.3528, 0.3527], ["V", "1a", 0.7121, 0.7125, 0.7107], ["V", "1a", 0.856, 0.8554, 0.852], ["P", "1a", 0.1066, 0.8032, 0.3981], ["P", "1a", 0.3066, 0.6035, 0.8985], ["P", "1a", 0.4039, 0.1057, 0.8053], ["P", "1a", 0.606, 0.9021, 0.306], ["P", "1a", 0.8073, 0.3998, 0.1029], ["P", "1a", 0.9028, 0.3072, 0.6022], ["O", "1a", 0.032, 0.8451, 0.2447], ["O", "1a", 0.102, 0.758, 0.9129], ["O", "1a", 0.1082, 0.2928, 0.448], ["O", "1a", 0.1802, 0.9597, 0.3537], ["O", "1a", 0.2496, 0.0279, 0.8511], ["O", "1a", 0.2604, 0.6004, 0.4138], ["O", "1a", 0.2933, 0.4495, 0.1], ["O", "1a", 0.3474, 0.5317, 0.7443], ["O", "1a", 0.3628, 0.178, 0.959], ["O", "1a", 0.4179, 0.2588, 0.6036], ["O", "1a", 0.4515, 0.1057, 0.29], ["O", "1a", 0.4618, 0.6806, 0.8532], ["O", "1a", 0.5311, 0.747, 0.3485], ["O", "1a", 0.6033, 0.4131, 0.2567], ["O", "1a", 0.6093, 0.9518, 0.7912], ["O", "1a", 0.6766, 0.8603, 0.4622], ["O", "1a", 0.7499, 0.3467, 0.5266], ["O", "1a", 0.76, 0.9174, 0.1035], ["O", "1a", 0.793, 0.6038, 0.9477], ["O", "1a", 0.851, 0.2466, 0.0281], ["O", "1a", 0.8578, 0.4614, 0.6749], ["O", "1a", 0.9171, 0.103, 0.7568], ["O", "1a", 0.9518, 0.7892, 0.6004], ["O", "1a", 0.9623, 0.3586, 0.176]], "relaxed_in": "r²SCAN+U (U = 2.5 eV on Fe and 1 eV on V)", "starting_structure": "a calculated one from the Alexandria database"}, "ground_state": {"method": "r²SCAN+U", "program": "dft", "energy_above_hull_meV_per_atom": 41, "band_gap_eV": 0.57, "magnetic_order": "ferrimagnetic", "kind_of_order_is_decided_in_this_method": false}, "notes_on_the_results": {"notes": ["The valence top is in the minority spin, and the conduction bottom in the other.", "The remaining notes are on the crystal's structure and ground state.", "The crystal's relaxation began in space group R3 with 36 atoms in the primitive cell, and didn't keep that symmetry.", "Another structure of this formula, one from the Materials Project in space group P1 too but with its atoms arranged differently, lies 22 meV per atom below the crystal.", "The magnetic order is undecided, since the lowest states are too close to rank with confidence."]}, "run_times": {"this_property": ["HSE06 single point with band energies (36 atoms, 3×3×3 k-mesh, bands at 8 k-points, spin-polarised): 2.9 min on 32 vCPUs (Intel Xeon)."]}}